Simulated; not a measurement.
{"formula": "Ta5Ir4Pd", "space_group": "P4/mmm", "property": "Bader charges", "method": {"name": "r²SCAN, with Bader's analysis of the density", "program": "our DFT code", "known_error": "In our tests on over 100 crystals, our DFT code's and VASP's mean charges of an element differed by 0.01 e in the median, and by about 0.3 e at most, in perchlorates, where our DFT code's match a calculation with all the electrons."}, "notes": ["Sites are numbered by element in the order of the structure's list, and are given only where an element's atoms differ by 0.05 e or more.", "A Bader charge is not an oxidation state: in a salt it's usually smaller, and in an alloy it also counts how the atoms share the space.", "Our own script averages the atoms' charges, and gives any maximum of the density on a bond between two like atoms of a non-metal or metalloid to those atoms.", "Electrons between the atoms, as in an electride, count as an atom's unless the density has a maximum there.", "The values leave out spin–orbit coupling."], "structure": {"cell": {"a": 2.853, "c": 19.524}, "sites": [["Ta", "1a", 0, 0, 0], ["Ta", "2g", 0, 0, 0.1981], ["Ta", "2g", 0, 0, 0.3952], ["Ir", "2h", 0.5, 0.5, 0.0984], ["Ir", "2h", 0.5, 0.5, 0.2977], ["Pd", "1d", 0.5, 0.5, 0.5]], "relaxed_in": "r²SCAN", "starting_structure": "a calculated one from the Alexandria database"}, "values": {"mean_charges_e": {"Ta": 1.22, "Ir": -1.29, "Pd": -0.95}, "charges_of_unlike_sites_e": {"Ta1": 1.3, "Ta2": 1.28, "Ta3": 1.12}, "mean_basin_volumes_Å3": {"Ta": 13.2, "Ir": 18.7, "Pd": 18.1}}, "ground_state": {"method": "r²SCAN", "program": "our DFT code", "energy_above_hull_meV_per_atom": 37, "magnetic_order": "none"}, "run_times": {"this_property": ["Our DFT code, r²SCAN single point with Bader charges (10 atoms, 576 k-points): 35 s on 4 vCPUs (AMD EPYC)."]}}